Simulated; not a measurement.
{"formula": "NaSi3BO8", "space_group": "P-1", "property": "relaxed structure and ground state", "method": {"name": "AM05", "program": "VASP 6.6.1", "in_general": "The crystal is relaxed with density functional theory in VASP, a plane-wave PAW code, using AM05, a GGA functional, with spin. DFT starts from a learned potential's guess (PET-MAD or PET-OMat) where that lies near the starting structure, and from the starting structure too where the guess goes far. A few collinear magnetic orders are tried wherever a moment survives, and the relaxation keeps the starting symmetry unless such an order lowers it. All this is at 0 K, for perfectly ordered crystals, without zero-point energy, spin–orbit coupling, a Hubbard U or long-range dispersion forces. VASP gives the energies, forces and stresses, and our own optimiser moves the atoms and the cell, with the stress corrected for the finite cutoff."}, "structure": {"cell": {"a": 6.864, "b": 7.268, "c": 7.509, "alpha": 114.75, "beta": 100.94, "gamma": 106.9}, "sites": [["Na", "2i", 0.1325, 0.264, 0.2511], ["Si", "2i", 0.2095, 0.8168, 0.1981], ["Si", "2i", 0.3219, 0.8085, 0.6029], ["Si", "2i", 0.3558, 0.5552, 0.8254], ["B", "2i", 0.2228, 0.177, 0.8508], ["O", "2i", 0.0052, 0.1443, 0.8706], ["O", "2i", 0.2076, 0.7097, 0.3511], ["O", "2i", 0.2126, 0.9494, 0.7434], ["O", "2i", 0.2346, 0.6555, 0.985], ["O", "2i", 0.2737, 0.2905, 0.7354], ["O", "2i", 0.2765, 0.5806, 0.6173], ["O", "2i", 0.3815, 0.3046, 0.0693], ["O", "2i", 0.4154, 0.0608, 0.325]], "relaxed_in": "AM05", "starting_structure": "a measured one from the Crystallography Open Database", "before_relaxation": {"space_group": "P-1", "cell": {"a": 6.808, "b": 7.206, "c": 7.439, "alpha": 115.3, "beta": 100.71, "gamma": 106.94}, "sites": [["Na", "2i", 0.133, 0.2657, 0.2507], ["Si", "2i", 0.2097, 0.8155, 0.1962], ["Si", "2i", 0.3203, 0.8046, 0.601], ["Si", "2i", 0.3544, 0.5492, 0.8202], ["B", "2i", 0.2215, 0.1737, 0.8505], ["O", "2i", 0.0037, 0.144, 0.8714], ["O", "2i", 0.206, 0.7088, 0.3492], ["O", "2i", 0.2116, 0.9438, 0.746], ["O", "2i", 0.2336, 0.651, 0.9812], ["O", "2i", 0.2733, 0.2833, 0.7303], ["O", "2i", 0.2757, 0.5744, 0.6118], ["O", "2i", 0.3829, 0.309, 0.0718], ["O", "2i", 0.4171, 0.0601, 0.3241]]}}, "values": {"volume_Å3_per_atom": 11.69, "density_g_per_cm3": 2.69, "band_gap_eV": 5.23, "least_direct_gap_eV": 5.33, "magnetic_order": "none"}, "measured": ["Measured at an unlisted temperature: a = 6.808 Å, b = 7.206 Å, c = 7.439 Å, α = 115.30°, β = 100.71° and γ = 106.94° (Fleet, American Mineralogist 77, 76, 1992; COD 9001401). The relaxed volume is 3.1% larger. In the measured cell, the relaxed fractional coordinates put every atom within 0.06 Å of its measured place."], "notes_on_the_results": {"notes": ["Relaxed NaSi₃BO₈: space group P-1, 26 atoms in the primitive cell, 11.69 Å³ per atom, 2.69 g/cm³", "Neighbours: Na has 8 O (5 at 2.41 to 2.51 and 3 at 2.86 to 3.14 Å) [2 more O at 3.48 to 3.49 Å]. Si1, Si2 and Si3 have 4 O at 1.60 to 1.66 Å [SiO₄ tetrahedron, angles 103 to 115°]. B has 4 O (1 at 1.45, 2 at 1.48 and 1 at 1.49 Å). O1 has 1 B at 1.49 Å, 1 Si at 1.61 Å (B–O–Si 143°) and 2 Na at 2.49 and 2.51 Å. O2, O4 and O8 have 2 Si at 1.62 to 1.64 Å (135 to 158° apart) and 1 Na at 2.86 to 3.14 Å. O3 and O7 have 1 B at 1.48 Å, 1 Si at 1.60 to 1.62 Å (B–O–Si 134 to 142°) and 1 Na at 2.41 to 2.44 Å. O5 has 1 B at 1.45 Å and 1 Si at 1.62 Å (B–O–Si 126°). O6 has 2 Si at 1.65 and 1.66 Å (129° apart) and 1 Na at 2.49 Å. The shortest Si–Si distance is 2.99 Å, Na–B 3.03 Å, Na–Si 3.32 Å and Na–Na 3.67 Å.", "Elemental O couldn't be calculated in AM05, so there is no formation energy.", "Magnetism: no moments survive from a start with parallel spins.", "Band gap (AM05): 5.23 eV, indirect, from the zone-boundary point k = (0.5, −0.5, 0) to Γ. The least direct gap is 5.33 eV, at Γ. Here k is in the reciprocal axes of the conventional cell."]}, "run_times": {"this_calculation": ["The learned potential PET-MAD, first guess at the structure, which DFT may not use (26 atoms): 19 s on 4 vCPUs (Intel Xeon).", "VASP, AM05 single point, 2 runs (26 atoms): 74 s (3×3×3 k-mesh, spin-polarised, light settings) and 83 s (80 k-points) on 32 vCPUs (AMD EPYC).", "The learned potential PET-OMat, finite-difference Hessian to precondition DFT's relaxation (26 atoms): 16 s on 4 vCPUs (AMD EPYC).", "VASP, AM05 relaxation (26 atoms, 3×3×3 k-mesh, 5 steps): 2.6 min on 32 vCPUs (AMD EPYC).", "VASP, AM05 single point with band energies (26 atoms, 36 k-points, bands at 184 k-points): 5.0 min on 32 vCPUs (AMD EPYC).", "Together these used 5.5 vCPU-hours."]}}